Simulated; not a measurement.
{"formula": "Cu2MgSnTe4", "space_group": "I-42m", "property": "point defect", "of": {"defect": "Te vacancy"}, "method": {"name": "DD-RSH-CAM supercell at one k-point, with the atoms held where r²SCAN+rVV10 left them after a search in PBEsol, and corrected for its size", "program": "VASP 6.6.1, with our DFT code for the band gap and the permittivities, and pydefect 0.10.1 for the correction", "known_error": "Seven anion vacancies' levels were 0.2 eV from measured ones on average."}, "notes": ["Those differ slightly, which adds to the error of any difference between the runs, and can by itself fail a check.", "The remaining notes are on the crystal's structure and ground state.", "The ground state's two gaps alone don't show whether spin–orbit coupling has inverted the bands.", "r²SCAN+rVV10 puts Cu's and Ag's filled d levels too high, so such a compound's gap is typically 0.6 to 1.1 eV too narrow, and can close.", "With spin–orbit coupling a gap in r²SCAN+rVV10 is usually too narrow, unless the bands are inverted, so it needn't be nearer the real one than the gap without."], "caution": "Some of these results are doubtful; see the notes after them.", "structure": {"cell": {"a": 6.197, "c": 12.299}, "sites": [["Cu", "4d", 0, 0.5, 0.25], ["Mg", "2a", 0, 0, 0], ["Sn", "2b", 0, 0, 0.5], ["Te", "8i", 0.2497, 0.2497, 0.1405]], "relaxed_in": "r²SCAN+rVV10", "starting_structure": "a calculated one from the Open Quantum Materials Database"}, "values": {"host_band_gap_eV": 1.16, "stable_charges": [0], "further_charges_may_be_stable": true, "transition_levels": []}, "ground_state": {"method": "r²SCAN+rVV10", "program": "our DFT code", "energy_above_hull_meV_per_atom": 28, "magnetic_order": "none"}, "notes_on_the_results": {"notes": ["Charges from +2 to 0 were calculated, in a supercell of 48 atoms whose images lie 11.6 Å apart. There, at one mean-value k-point, away from Γ, VASP relaxed six defect structures with PBEsol, and then, with r²SCAN+rVV10, the best at each charge that the defect held. A relaxation stops, often at its first step in the second functional, once it is predicted to gain under 4 meV more in the first or 8 meV in the second, and that gain is counted. One that runs out of steps may have up to 50 meV left. The size correction (after Kumagai and Oba) uses a static permittivity of 11.1 to 12.1 by axis, from our DFT code's perturbation theory with r²SCAN. That functional gives this crystal a direct gap of only 0.41 eV, so the permittivity is a rough one, from a coarse k-mesh that avoids the points of high symmetry.", "VASP then ran DD-RSH-CAM on one of the defect's structures and on the perfect cell, with the atoms held. Those are the states that were stable in r²SCAN or might become so, and the hybrid hasn't tested any other charge. The valence-band top is the perfect cell's highest level, moved by r²SCAN's step from its k-point to the true top, and the gap of 1.2 eV is DD-RSH-CAM's by our DFT code. These values leave out spin–orbit coupling, which narrows the ground state's gap by 0.16 eV. DD-RSH-CAM's share of exact exchange falls from 100% at short range to 8% at long range, which is the inverse of the crystal's electronic permittivity, and is half way between at 0.4 Å. In our tests DD-RSH-CAM gives Cu₂O its measured gap, but makes those of CuCl, CuBr and CuI 0.5 to 0.8 eV too wide.", "The defect is neutral at every Fermi level, with no level found in the gap. No positive state was found to be stable in the gap. No negative state was found to be stable in the gap.", "Counting from the valence-band top, the study from r²SCAN+rVV10's energies, in HSE06's gap of 0.9 eV, has no level in the gap.", "At a charge of 0, its 2 nearest Cu (at first 2.57 Å away) move about 0.65 Å outwards, its nearest Mg (at first 2.79 Å away) moves about 0.2 Å inwards, and its nearest Sn (at first 2.79 Å away) moves about 0.6 Å inwards.", "No run was made at a negative charge, since the search stops where PBEsol shows no level of the defect's own for more electrons, so such a state isn't ruled out."]}, "run_times": {"this_property": ["Our DFT code, r²SCAN DFPT permittivity and Born charges with their ground state (8 atoms, 144 k-points, 10×10×10 k-mesh for the density and further k-points of its own for the field's response): 90 s on 16 vCPUs (AMD EPYC).", "Our DFT code, RPA@r²SCAN dielectric matrix at one q-point with its ground state (8 atoms, 4 k-points, 985 empty bands, 150 eV screening cutoff): 16 s on 16 vCPUs (AMD EPYC).", "Our DFT code, DD-RSH-CAM single point (8 atoms, 75 k-points): 39 s on 16 vCPUs (AMD EPYC).", "Our DFT code, DD-RSH-CAM's screened stand-in single point with band energies (8 atoms, 75 k-points, bands at 2 k-points): 1.9 min on 16 vCPUs (AMD EPYC).", "Our DFT code, r²SCAN single point, 2 runs (8 atoms): 11 s (144 k-points) and 16 s (36 k-points) on 4 vCPUs (AMD EPYC).", "Our DFT code, r²SCAN single point with band energies, 3 runs (8 atoms): from 10 s (75 k-points, bands at 4 k-points) to 23 s (5×5×5 k-mesh, bands at 61 k-points) on 4 vCPUs (AMD EPYC), summing to 47 s.", "Our DFT code, HSE06 single point with band energies (8 atoms, 75 k-points, bands at 2 k-points): 76 s on 16 vCPUs (AMD EPYC).", "Our DFT code, HSE06 single point (8 atoms, 75 k-points): 31 s on 16 vCPUs (AMD EPYC).", "Our DFT code, r²SCAN DFPT permittivity and Born charges with their ground state (8 atoms, 32 k-points): 6.8 min on 4 vCPUs (AMD EPYC).", "Our DFT code, r²SCAN DFPT Γ-point phonons with their ground state (8 atoms, 32 k-points): 30 min on 4 vCPUs (AMD EPYC).", "pydefect, finite-size charge corrections, 3 runs: 2 to 3 s each on 4 vCPUs (Intel Xeon), summing to 7 s.", "Its runs, timed or not, include those on the perfect crystal, and the semilocal search for the defect's structures."]}}